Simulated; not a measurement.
{"material": "amorphous SiO₂/largely crystalline HfO₂ with an oxide layer of 75% In and 25% Mg", "family": "dipole layers between amorphous silica and largely crystalline hafnia", "design": {"dopant": "Mg", "codopant": "In", "share": 75}, "added_cations_1e14_per_cm2": {"In": 5.44, "Mg": 1.81}, "method": "Learned potentials made this structure. NEP89 quenched the two films, and PET-MAD relaxed them, and then, with every mass set to 25 u, melted the middle of the stack at 5000 K, held it at 3200 K for 4.5 ps, cooled it to 1400 K in 9 ps and then to 100 K, and relaxed it. r²SCAN at 500 eV (PAW, Γ point, dipole correction) then relaxed it for up to 12 steps, towards 0.12 eV/Å. Atoms tagged 0 stayed where the potentials put them, and those tagged 2 moved as one body. The undoped stacks' and crystalline oxides' values were calculated beforehand in the DFT code, with the same PAW files. A threshold shift is the vacuum step of a blank, which is the same stack with a layer of HfO₂, less this stack's.", "check_against_measurements": "This method missed its check: for six elements, differences between mean shifts were 0.32 V off, where 0.25 was allowed and predicting no change gives 0.44. That supports a large change's direction, and not its size. The other quantities are unchecked. No measured shift was compared for In.", "limits": "There is no silicon channel, gate metal or fixed charge, and the layer was put at the interface by hand. The potentials have no explicit long-range electrostatics. PET-MAD's energies favour large dipoles more than r²SCAN's do, so it probably exaggerates differences between layers. The slab's free faces can set its gap. The melt's height is fixed by an assumed volume for each oxide, which the added thickness mostly repeats.", "note": "This is one small glass. Its step scatters from glass to glass by 0.6 to 1.2 V, depending on the layer, so only the mean of many is a prediction. A state's shares are as the DFT code divides it among the atoms, and another division would give other shares.", "zero_of_the_shifts": "The blank only adds HfO₂ to HfO₂, which should shift nothing, yet its vacuum step lies 0.26 ± 0.05 V from that of the stack with no layer, for an unknown cause. So the zero of these shifts is unsure by about that much, and those from the blank were mostly more negative than the measured ones.", "threshold_shift_of_all_cells_V": {"mean": -0.276, "standard_error": 0.065, "cells": 128, "mean_from_the_stack_with_no_layer": -0.012}, "r2SCAN": {"vacuum_step_hafnia_less_silica_eV": 0.005, "slab_gap_eV": 2.774, "highest_filled_state_shares": {"O": 0.96, "Si": 0.0, "Hf": 0.04, "In": 0.0, "Mg": 0.0}, "lowest_empty_state_shares": {"O": 0.58, "Si": 0.06, "Hf": 0.07, "In": 0.28, "Mg": 0.01}, "threshold_shift_V": -0.973, "largest_force_left_eV_per_angstrom": 0.069, "dopants": {"In": {"effective_coordination_number": 4.81, "oxygen_bond_angstrom": 2.134, "share_of_its_oxygens_on_Si": 0.48, "share_of_its_oxygens_on_Hf": 0.74}, "Mg": {"effective_coordination_number": 4.3, "oxygen_bond_angstrom": 2.013, "share_of_its_oxygens_on_Si": 0.5, "share_of_its_oxygens_on_Hf": 0.62}}, "Si_O_Si_bridges": 38, "oxygens_on_one_Si": 20, "O_O_bonds": 0}, "structure_from_the_learned_potentials": {"cell_angstrom": [10.5, 10.5, 29.0], "elements": "O O O Si O O Si O O Si Si Si O O Si Si O Si O Si O Si Si Si O O Si O Si O O O Si Si O O Si O O Si O O Si O O O O O O O O O O Si O Si Si O O Si O O O O O O O O Si O O O O Hf Hf O O O O O O O O Hf Hf O O Hf O O O Hf O O O O Hf Hf O O O O Hf O Hf O O O Hf O Hf Hf O O O O O Hf Hf Hf O O O Hf Hf O O Hf O Hf O O O Hf O Hf O O O O Hf O Hf O O O In O O In In In O O O O In Mg O Mg O O In", "tags": "0110111100111100010000100000110111010111101111010000110011100111100010102121122122212112121111111122221112222122121112211221221112222211211222111111111111111111111", "positions_angstrom": [[9.99, 1.163, 5.473], [5.315, 2.794, 13.986], [3.964, 10.326, 11.024], [6.334, 0.602, 7.263], [10.223, 8.287, 9.46], [0.121, 4.792, 14.933], [8.405, 4.169, 12.18], [1.275, 9.892, 10.764], [8.33, 4.993, 7.966], [7.31, 4.896, 9.23], [10.186, 2.957, 9.253], [5.679, 7.468, 9.833], [8.622, 2.314, 9.459], [0.734, 2.479, 10.413], [10.016, 8.405, 7.854], [2.273, 7.023, 7.083], [2.165, 5.665, 6.185], [0.541, 4.869, 13.368], [5.89, 4.426, 8.549], [10.462, 2.546, 6.262], [2.137, 4.033, 8.254], [7.879, 7.685, 6.04], [1.806, 3.186, 11.406], [8.198, 4.75, 6.349], [9.816, 9.944, 7.353], [5.176, 10.099, 6.711], [4.969, 8.501, 6.933], [7.59, 0.715, 6.244], [4.777, 4.277, 14.582], [6.959, 6.533, 9.486], [8.616, 7.689, 7.477], [6.479, 7.654, 17.246], [5.993, 4.116, 17.278], [10.223, 9.328, 10.728], [2.608, 6.528, 8.608], [9.74, 5.065, 12.38], [9.007, 10.452, 6.028], [5.838, 4.771, 15.77], [2.218, 4.777, 10.752], [7.897, 0.837, 9.793], [6.655, 0.893, 10.903], [3.49, 7.952, 6.488], [7.858, 7.713, 16.397], [9.79, 8.731, 12.144], [7.742, 4.44, 10.716], [5.622, 2.523, 17.06], [8.546, 9.016, 5.276], [8.564, 2.536, 12.284], [6.987, 0.029, 8.628], [0.841, 7.789, 7.132], [8.214, 6.169, 5.506], [1.482, 3.083, 5.901], [4.663, 6.487, 10.599], [5.572, 10.214, 11.349], [6.249, 7.796, 6.195], [5.566, 3.624, 7.15], [1.67, 5.184, 9.228], [8.811, 6.402, 16.417], [9.136, 10.471, 10.31], [2.477, 4.132, 6.67], [10.492, 2.224, 7.845], [4.572, 5.371, 13.437], [6.067, 8.743, 10.886], [5.57, 0.182, 12.982], [3.211, 2.486, 11.627], [5.664, 2.043, 7.463], [4.088, 3.887, 6.522], [4.992, 8.235, 8.522], [2.597, 9.577, 11.649], [6.736, 4.058, 6.102], [0.056, 4.642, 9.302], [9.41, 3.754, 5.919], [3.511, 0.42, 21.71], [9.241, 9.493, 18.9], [2.098, 5.677, 22.195], [2.165, 2.249, 20.126], [7.495, 9.023, 19.886], [8.719, 2.178, 23.675], [8.721, 9.174, 23.676], [2.406, 5.608, 20.017], [0.983, 0.428, 21.91], [6.234, 3.929, 21.91], [0.662, 9.178, 23.722], [4.586, 8.78, 17.21], [10.015, 0.427, 23.302], [5.063, 4.688, 18.455], [2.581, 8.874, 17.151], [2.1, 9.177, 22.195], [7.533, 4.358, 13.559], [8.72, 5.679, 23.677], [5.675, 10.428, 16.628], [3.549, 3.91, 19.581], [4.946, 10.026, 18.94], [2.461, 0.974, 17.881], [1.595, 6.326, 17.359], [2.897, 8.031, 11.856], [2.15, 7.357, 18.977], [0.84, 2.323, 18.503], [8.763, 7.422, 21.718], [3.469, 9.175, 23.668], [8.763, 0.422, 21.719], [0.661, 2.178, 23.723], [3.377, 6.17, 12.066], [8.008, 0.258, 14.405], [9.397, 1.125, 16.332], [6.235, 0.43, 21.91], [3.51, 3.924, 21.712], [0.982, 3.927, 21.907], [4.763, 7.427, 23.297], [7.344, 5.712, 20.055], [7.351, 9.178, 22.203], [2.098, 2.178, 22.195], [8.021, 0.605, 17.768], [5.909, 2.177, 23.723], [0.103, 2.646, 16.662], [10.366, 0.575, 18.398], [8.923, 8.81, 16.995], [4.762, 0.426, 23.295], [10.015, 3.926, 23.301], [7.289, 2.047, 13.693], [10.11, 3.694, 19.209], [0.984, 7.426, 21.909], [6.236, 7.429, 21.912], [8.26, 3.962, 19.591], [4.763, 3.927, 23.296], [5.91, 5.677, 23.724], [0.132, 8.086, 18.818], [3.264, 0.418, 19.62], [4.216, 8.709, 15.158], [7.35, 2.178, 22.202], [3.468, 2.175, 23.666], [3.47, 5.678, 23.667], [0.663, 5.676, 23.722], [10.015, 7.426, 23.301], [7.582, 4.193, 17.609], [6.221, 1.067, 18.467], [3.512, 7.423, 21.71], [4.614, 2.09, 19.44], [2.293, 9.213, 20.046], [8.76, 3.926, 21.719], [7.35, 5.678, 22.204], [5.909, 9.179, 23.723], [2.153, 9.523, 15.241], [4.278, 7.437, 18.744], [0.226, 0.111, 15.256], [1.14, 3.418, 12.859], [9.58, 9.158, 14.103], [7.321, 2.246, 19.914], [8.217, 2.56, 15.379], [8.576, 4.583, 15.516], [6.206, 7.359, 19.537], [6.108, 9.636, 14.737], [3.366, 3.928, 15.339], [7.617, 8.15, 14.834], [3.146, 0.906, 15.176], [1.688, 5.936, 13.143], [3.551, 2.211, 16.646], [0.097, 7.418, 16.818], [0.688, 8.136, 15.033], [1.69, 4.708, 16.314], [2.4, 10.185, 13.144], [2.437, 3.622, 17.876], [3.672, 1.44, 13.293]]}, "structure_after_r2SCAN": {"cell_angstrom": [10.5, 10.5, 29.0], "elements": "O O O Si O O Si O O Si Si Si O O Si Si O Si O Si O Si Si Si O O Si O Si O O O Si Si O O Si O O Si O O Si O O O O O O O O O O Si O Si Si O O Si O O O O O O O O Si O O O O Hf Hf O O O O O O O O Hf Hf O O Hf O O O Hf O O O O Hf Hf O O O O Hf O Hf O O O Hf O Hf Hf O O O O O Hf Hf Hf O O O Hf Hf O O Hf O Hf O O O Hf O Hf O O O O Hf O Hf O O O In O O In In In O O O O In Mg O Mg O O In", "tags": "0110111100111100010000100000110111010111101111010000110011100111100010102121122122212112121111111122221112222122121112211221221112222211211222111111111111111111111", "positions_angstrom": [[9.99, 1.163, 5.473], [5.207, 2.835, 13.807], [3.947, 10.314, 10.849], [6.334, 0.602, 7.263], [10.212, 8.283, 9.444], [0.126, 4.798, 14.878], [8.404, 4.14, 12.171], [1.248, 9.988, 10.603], [8.33, 4.993, 7.966], [7.31, 4.896, 9.23], [10.14, 2.993, 9.224], [5.693, 7.472, 9.824], [8.574, 2.346, 9.399], [0.648, 2.526, 10.407], [10.016, 8.405, 7.854], [2.273, 7.023, 7.083], [2.165, 5.665, 6.185], [0.537, 4.876, 13.321], [5.89, 4.426, 8.549], [10.462, 2.546, 6.262], [2.137, 4.033, 8.254], [7.879, 7.685, 6.04], [1.775, 3.2, 11.354], [8.198, 4.75, 6.349], [9.816, 9.944, 7.353], [5.176, 10.099, 6.711], [4.969, 8.501, 6.933], [7.59, 0.715, 6.244], [4.69, 4.308, 14.432], [6.972, 6.54, 9.473], [8.616, 7.689, 7.477], [6.299, 7.631, 17.056], [5.8, 4.142, 17.129], [10.224, 9.373, 10.664], [2.608, 6.528, 8.608], [9.755, 5.024, 12.312], [9.007, 10.452, 6.028], [5.672, 4.818, 15.646], [2.177, 4.799, 10.72], [7.881, 0.868, 9.777], [6.63, 0.922, 10.876], [3.49, 7.952, 6.488], [7.691, 7.63, 16.214], [9.841, 8.75, 12.068], [7.741, 4.437, 10.704], [5.437, 2.546, 16.913], [8.546, 9.016, 5.276], [8.546, 2.501, 12.226], [6.987, 0.029, 8.628], [0.841, 7.789, 7.132], [8.214, 6.169, 5.506], [1.482, 3.083, 5.901], [4.67, 6.489, 10.564], [5.526, 10.231, 11.267], [6.249, 7.796, 6.195], [5.566, 3.624, 7.15], [1.644, 5.197, 9.199], [8.674, 6.343, 16.267], [9.119, 10.502, 10.27], [2.477, 4.132, 6.67], [10.492, 2.224, 7.845], [4.533, 5.423, 13.302], [6.071, 8.757, 10.865], [5.462, 0.208, 12.884], [3.165, 2.457, 11.472], [5.664, 2.043, 7.463], [4.088, 3.887, 6.522], [4.992, 8.235, 8.522], [2.561, 9.612, 11.476], [6.736, 4.058, 6.102], [0.038, 4.674, 9.238], [9.41, 3.754, 5.919], [3.241, 0.445, 21.514], [8.999, 9.492, 18.732], [1.829, 5.702, 21.999], [1.869, 2.292, 19.912], [7.245, 9.038, 19.692], [8.45, 2.203, 23.479], [8.451, 9.199, 23.48], [2.143, 5.619, 19.833], [0.714, 0.452, 21.714], [5.965, 3.953, 21.714], [0.392, 9.203, 23.526], [4.376, 8.789, 17.036], [9.745, 0.451, 23.106], [4.817, 4.702, 18.276], [2.403, 8.998, 16.973], [1.83, 9.202, 21.999], [7.544, 4.306, 13.54], [8.45, 5.703, 23.481], [5.433, 10.453, 16.435], [3.273, 3.928, 19.39], [4.676, 10.061, 18.755], [2.175, 1.041, 17.676], [1.498, 6.452, 17.195], [2.779, 8.045, 11.621], [1.939, 7.4, 18.88], [0.563, 2.366, 18.242], [8.493, 7.446, 21.522], [3.2, 9.2, 23.472], [8.493, 0.447, 21.523], [0.391, 2.203, 23.527], [3.314, 6.218, 11.973], [7.861, 0.198, 14.271], [9.09, 0.995, 16.166], [5.966, 0.454, 21.714], [3.24, 3.949, 21.516], [0.712, 3.952, 21.711], [4.493, 7.452, 23.101], [7.097, 5.716, 19.865], [7.081, 9.203, 22.007], [1.828, 2.203, 21.998], [7.752, 0.501, 17.631], [5.639, 2.202, 23.527], [-0.426, 2.703, 16.506], [10.117, 0.584, 18.172], [8.726, 8.794, 16.79], [4.492, 0.451, 23.099], [9.745, 3.951, 23.105], [7.148, 2.014, 13.534], [9.9, 3.739, 19.045], [0.715, 7.451, 21.713], [5.966, 7.453, 21.716], [8.053, 3.981, 19.448], [4.493, 3.952, 23.1], [5.64, 5.702, 23.528], [-0.106, 8.088, 18.66], [2.984, 0.464, 19.414], [4.044, 8.683, 14.977], [7.08, 2.203, 22.006], [3.198, 2.2, 23.469], [3.2, 5.703, 23.471], [0.393, 5.701, 23.526], [9.745, 7.451, 23.105], [7.385, 4.2, 17.48], [5.979, 1.074, 18.318], [3.242, 7.448, 21.514], [4.335, 2.115, 19.232], [2.026, 9.262, 19.859], [8.49, 3.95, 21.523], [7.08, 5.703, 22.008], [5.64, 9.204, 23.527], [1.968, 9.556, 15.078], [4.051, 7.462, 18.572], [0.053, 0.123, 15.11], [1.186, 3.432, 12.834], [9.407, 9.114, 13.995], [7.079, 2.267, 19.714], [7.871, 2.442, 15.297], [8.667, 4.351, 15.607], [5.985, 7.367, 19.345], [5.956, 9.568, 14.608], [3.262, 3.957, 15.147], [7.46, 8.074, 14.647], [2.923, 0.96, 15.031], [1.666, 5.969, 13.11], [3.371, 2.246, 16.503], [-0.083, 7.433, 16.678], [0.534, 8.14, 14.902], [1.758, 4.918, 16.115], [2.365, 10.192, 12.975], [2.17, 3.67, 17.644], [3.569, 1.474, 13.196]]}, "run_times": ["melt and quench of 2 cells with the learned potential PET-MAD, 64 runs (163 atoms): 2,043 to 5,865 s each on 4 vCPUs (AMD EPYC, Intel Xeon).", "r²SCAN relaxation, 128 runs (163 atoms): 87 to 713 s each on 16 vCPUs (AMD EPYC, Intel Xeon).", "HSE06 single point, 4 runs (163 atoms): 634 to 851 s each on 16 vCPUs (AMD EPYC, Intel Xeon)."]}